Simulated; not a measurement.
{"formula": "Sr5Sn4", "space_group": "C2/m", "property": "Bader charges", "method": {"name": "r²SCAN, with Bader's analysis of the density", "program": "our DFT code", "known_error": "In our tests on over 100 crystals, our DFT code's and VASP's mean charges of an element differed by 0.01 e in the median, and by about 0.3 e at most, in perchlorates, where our DFT code's match a calculation with all the electrons."}, "notes": ["Sites are numbered by element in the order of the structure's list, and are given only where an element's atoms differ by 0.05 e or more.", "A Bader charge is not an oxidation state: in a salt it's usually smaller, and in an alloy it also counts how the atoms share the space.", "Our own script averages the atoms' charges, and gives any maximum of the density on a bond between two like atoms of a non-metal or metalloid to those atoms.", "Electrons between the atoms, as in an electride, count as an atom's unless the density has a maximum there.", "The values leave out spin–orbit coupling."], "structure": {"cell": {"a": 11.964, "b": 5.159, "c": 11.306, "beta": 111.88}, "sites": [["Sr", "2a", 0, 0, 0], ["Sr", "4i", 0.096, 0, 0.3935], ["Sr", "4i", 0.2429, 0, 0.8251], ["Sn", "4i", 0.3822, 0, 0.3893], ["Sn", "4i", 0.4505, 0, 0.1637]], "relaxed_in": "r²SCAN", "starting_structure": "a calculated one from the Alexandria database"}, "values": {"mean_charges_e": {"Sr": 1.31, "Sn": -1.63}, "charges_of_unlike_sites_e": {"Sr1": 1.25, "Sr2": 1.34, "Sr3": 1.31, "Sn1": -1.37, "Sn2": -1.89}, "mean_basin_volumes_Å3": {"Sr": 23.5, "Sn": 51.6}}, "ground_state": {"method": "r²SCAN", "program": "our DFT code", "energy_above_hull_meV_per_atom": 24, "magnetic_order": "none"}, "run_times": {"this_property": ["Our DFT code, r²SCAN single point with Bader charges (9 atoms, 288 k-points): 13 s on 16 vCPUs (AMD EPYC)."]}}